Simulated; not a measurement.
{"formula": "CaLa2Ag6", "space_group": "P6/mmm", "property": "orbital make-up of the electronic states", "method": {"name": "r²SCAN, with Löwdin's projections of the states", "program": "our DFT code", "known_error": "In our tests on 61 crystals, our DFT code and VASP agreed within 0.05 eV on a centre and 1 point on a share nine times in ten, but another choice of orbitals often changes a share by 10 to 60% of itself, and typically moves a centre by 0.1 eV, or by 0.3 for an early metal's d and 0.7 for a metal's p."}, "notes": ["Our DFT code projects the states on free atoms' orbitals, made orthogonal by Löwdin's method, and our own script averages over energy, so counts and shares are approximate.", "A shell's centre is the mean energy of the middle 80% of its filled states, over all its element's atoms, and its marks are the means around their 10% and 90% points. Its count includes its share of the bonds, so a formally empty shell has one too.", "Energies are from the Fermi level, and states are counted down to −12 eV, or −17 for La 5d. A shell may have gaps between its marks, so its centre is a mean and needn't be a level. Weight in a distant band can pull a mark far out, and the centre too.", "Densities of states are of both spins, and are converged to about 5%, except beside narrow peaks and in dips. Those at the Fermi level are averaged over about 0.1 eV, so beside a steep edge they take in its tail.", "The rest of the states lies in shells that aren't named, such as most elements' outer s, or in no orbital, as between the atoms. Most metals' empty p shells aren't projected on, so their neighbours' counts and shares take in part of that weight.", "The empty d shell of Ca is projected on for the shares, and not for the counts.", "The d shells of Ca and La are wide enough to take in part of the neighbours' states, so their weight in the filled states and at the Fermi level can be too high.", "The f shell of La is empty in the free atom, so its count is mixed in from other states, and its weight in the filled states and at the Fermi level depends much on the projection."], "structure": {"cell": {"a": 8.269, "c": 3.706}, "sites": [["Ca", "1a", 0, 0, 0], ["La", "2c", "1/3", "2/3", 0], ["Ag", "6k", 0.3315, 0, 0.5]], "relaxed_in": "r²SCAN", "starting_structure": "a calculated one from the Alexandria database"}, "values": {"filled_shells": {"La 5d": {"electrons_per_atom": 2.3, "centre_eV": -2.07, "lower_mark_eV": -5.4, "upper_mark_eV": -0.2}, "La 4f": {"electrons_per_atom": 0.1, "centre_eV": -1.94, "lower_mark_eV": -5.5, "upper_mark_eV": -0.1}, "Ag 4d": {"electrons_per_atom": 9.8, "centre_eV": -5.04, "lower_mark_eV": -5.9, "upper_mark_eV": -4.1}}, "states_at_the_fermi_level_per_eV_per_atom": 0.76, "mean_states_per_eV_per_atom_in_ranges_from_the_fermi_level": {"−1.5 to 0 eV": 0.38, "−0.3 to 0 eV": 0.62, "0 to 0.3 eV": 0.74, "0 to 1.5 eV": 0.86}, "shares_at_the_fermi_level_percent": {"La 5d": 46, "Ca 3d": 8, "La 4f": 5, "Ag 4d": 4, "the rest": 37}, "states_at_the_fermi_level_per_eV_per_atom_of_its_element": {"Ca 3d": 0.54, "La 5d": 1.57, "La 4f": 0.18, "Ag 4d": 0.046}}, "ground_state": {"method": "r²SCAN", "program": "our DFT code", "energy_above_hull_meV_per_atom": 23, "magnetic_order": "none"}, "notes_on_the_results": {"notes": ["Within 1.5 eV of the Fermi level the density of states, per eV and atom and averaged over about 0.1 eV, is highest (1.17) at the upper end of that range. Within 1.5 eV of the Fermi level it is lowest (0.26) at −1.20 eV."]}, "run_times": {"this_property": ["Our DFT code, r²SCAN single point with density of states, 2 runs (9 atoms, 250 k-points, 1,458-point k-mesh for the density of states): 16 s each on 16 vCPUs (AMD EPYC).", "Of these, the runs added for the analysis of the shells (methods run: r²SCAN) used 4.3 vCPU-minutes.", "Of these, the runs added for the analysis of the Fermi level (methods run: r²SCAN) used 4.3 vCPU-minutes.", "A calculation may also rest on runs that weren't added for it."]}}